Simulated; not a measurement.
{"formula": "TbB2", "space_group": "P6/mmm", "property": "relaxed structure and ground state", "method": {"name": "LDA", "program": "our DFT code", "in_general": "The crystal is relaxed with density functional theory in our DFT code, a plane-wave PAW code, using LDA, the local density approximation, with spin. DFT starts from a learned potential's guess (PET-MAD or PET-OMat) where that lies near the starting structure, and from the starting structure too where the guess goes far. A few collinear magnetic orders are tried wherever a moment survives, and the relaxation keeps the starting symmetry unless such an order lowers it. All this is at 0 K, for perfectly ordered crystals, without zero-point energy, spin–orbit coupling, a Hubbard U or long-range dispersion forces.", "caveats": ["Holding 4f in the core can leave false steps in formation energy against La and Lu, which keep it in the valence. We haven't measured them in LDA. A frozen 4f shell overstates the lanthanides' contraction. In our r²SCAN tests against measured cells, insulators' volumes were typically 2% too large with Pr or Nd and 1 to 2% too small with Dy to Tm, against 0.5% too large with Y, La or Lu.", "Its PAW files were made for PBE, and in tests two programs' LDA formation energies typically differed by 0.01 eV per atom, and by 0.02 in oxides.", "Our PAW files hold the 4f electrons of Tb in the core, as those of a trivalent ion, so its 4f moments and levels are left out unless a method treats that shell by name."]}, "notes": ["Tb is calculated as trivalent, with its 4f electrons held in the core, so their moment and levels are left out. Its PAW file is pslibrary's, regenerated by Quantum ESPRESSO 7.5's atomic code with an added f projector that was set by agreement with VASP.", "Holding 4f in the core can leave false steps in formation energy against La and Lu, which keep it in the valence. We haven't measured them in LDA. A frozen 4f shell overstates the lanthanides' contraction. In our r²SCAN tests against measured cells, insulators' volumes were typically 2% too large with Pr or Nd and 1 to 2% too small with Dy to Tm, against 0.5% too large with Y, La or Lu."], "structure": {"cell": {"a": 3.242, "c": 3.842}, "sites": [["Tb", "1a", 0, 0, 0], ["B", "2d", "1/3", "2/3", 0.5]], "relaxed_in": "LDA", "starting_structure": "a measured one from the Crystallography Open Database", "before_relaxation": {"space_group": "P6/mmm", "cell": {"a": 3.296, "c": 3.889}, "sites": [["Tb", "1a", 0, 0, 0], ["B", "2d", "1/3", "2/3", 0.5]]}}, "values": {"volume_Å3_per_atom": 11.66, "density_g_per_cm3": 8.57, "formation_energy_eV_per_atom": -0.589, "band_gap_eV": 0.0, "magnetic_order_without_4f_moments": "none"}, "measured": ["Measured at an unlisted temperature: a = 3.296 Å and c = 3.889 Å (High Temperatures-High Pressures 22, 453, 1990; COD 1510844). The relaxed volume is 4.4% smaller."], "notes_on_the_results": {"notes": ["Relaxed TbB₂: space group P6/mmm, 3 atoms in the primitive cell, 11.66 Å³ per atom, 8.57 g/cm³", "Neighbours: Tb has 12 B at 2.68 Å and 6 Tb at 3.24 Å. B has 3 B at 1.87 Å and 6 Tb at 2.68 Å.", "Formation energy: −0.589 eV per atom, from hcp Tb (space group P6_3/mmc) and α-rhombohedral B (space group R-3m).", "Magnetism: no moments. No lower state came from starting with parallel spins. Tb's 4f moment is left out, since its 4f electrons are held in the core.", "Band gap (LDA): none, so it is a metal. The density of states at the Fermi level, averaged over about 0.1 eV, is 0.46 per eV per atom."]}, "run_times": {"this_calculation": ["Our DFT code, LDA single point, 4 runs (3 atoms): from 1 s (294 k-points, spin-polarised) to 2 s (1,089 k-points, spin-polarised, light settings) on 4 vCPUs (AMD EPYC), summing to 5 s.", "Our DFT code, LDA relaxation, 2 runs (3 atoms): 4 s (1,440 k-points, 7 steps) and 9 s (6,800 k-points, 5 steps) on 4 vCPUs (AMD EPYC).", "Our DFT code, LDA single point with band energies (3 atoms, 1,440 k-points, bands at 414 k-points): 2 s on 4 vCPUs (AMD EPYC).", "Together these used 80 vCPU-seconds."]}}